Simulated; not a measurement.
{"formula": "Cs3Li2CeBr8", "space_group": "P-3m1", "property": "relaxed structure and formation energy", "method": {"name": "r²SCAN+U (U = 1 eV on Ce)", "program": "dft", "known_error": "On oxides and halides of Ce and uranium in our tests, it missed measured formation enthalpies by 0.04 eV per atom on average."}, "notes": ["A learned potential took the relaxation's first steps, and DFT finished it. No distortion of lower symmetry was looked for, except any that an order of spins or orbitals brings, so the crystal may be unstable against one.", "The hull is built from a list of measured and predicted phases of these elements, in the same method. Most of those were relaxed by a learned potential and then loosely by DFT, which in a few left the potential's cell as it was.", "The energies of the metals with a U, and of O₂, F₂ and Cl₂, each have a shift that is fitted to measured formation enthalpies.", "A label such as Cs1 counts that element's sites, in the structure's order.", "The formation energy is relative to bcc Cs, bcc Li, Ce's fitted energy and solid Br₂.", "Our list of phases has no other structure of this formula, so none was compared.", "The electrons with a U may settle in several states, and this is the lowest that a search found in this cell. The moment on Ce is the spin alone, without the orbital moment, which opposes the spin and is usually larger.", "In our tests on UO₂, CeO₂ and CeF₃, the gap in r²SCAN+U was about 1 to 3 eV too narrow (against the measured gaps in Chen and Kaltsoyannis, J. Phys. Chem. C 126, 11426, 2022; Lukens et al., Chemical Science, 2023; and Itoh et al., Journal of Luminescence, 2009).", "r²SCAN+U can choose the wrong magnetic order, or give one to a crystal that really has none."], "caution": "Some of these results are doubtful; see the notes after them.", "structure": {"cell": {"a": 7.889, "c": 10.168}, "sites": [["Cs", "1a", 0, 0, 0], ["Cs", "2d", "1/3", "2/3", 0.3611], ["Li", "2d", "1/3", "2/3", 0.799], ["Ce", "1b", 0, 0, 0.5], ["Br", "2d", "1/3", "2/3", 0.0291], ["Br", "6i", 0.169, 0.831, 0.6714]], "relaxed_in": "r²SCAN+U (U = 1 eV on Ce)", "before_relaxation": {"source": "a calculated one from the Alexandria database", "space_group": "P-3m1", "cell": {"a": 8, "c": 10.284}, "sites": [["Cs", "1a", 0, 0, 0], ["Cs", "2d", "1/3", "2/3", 0.3522], ["Li", "2d", "1/3", "2/3", 0.7921], ["Ce", "1b", 0, 0, 0.5], ["Br", "2d", "1/3", "2/3", 0.0223], ["Br", "6i", 0.1681, 0.8319, 0.6685]]}}, "values": {"formation_energy_eV_per_atom": -1.989, "energy_above_hull_meV_per_atom": 61, "band_gap_eV": 2.14, "gap_is_direct": true, "least_direct_gap_eV": 2.14, "density_g_per_cm3": 3.61, "volume_Å3_per_atom": 39.14, "magnetic_order": "ferromagnetic", "kind_of_order_is_decided_in_this_method": false, "net_moment_μB_per_formula_unit": 1.0, "dimensions_of_bonding": 3, "is_polar": false, "nearest_neighbours_Å": {"Li–Br": 2.34, "Ce–Br": 2.89, "Cs–Br": 3.38}, "neighbours": {"Cs1": "12 Br (6 at 4.06 and 6 at 4.56 Å) [distorted CsBr₁₂ icosahedron]", "Cs2": "10 Br (1 at 3.38, 3 at 3.87 and 6 at 3.96 Å)", "Li": "4 Br (1 at 2.34 and 3 at 2.59 Å) [LiBr₄ tetrahedron, uneven bonds, angles 97 to 120°]", "Ce": "6 Br at 2.89 Å [CeBr₆ octahedron]", "Br1": "1 Li at 2.34 Å and 4 Cs (1 at 3.38 and 3 at 4.56 Å)", "Br2": "1 Li at 2.59 Å, 1 Ce at 2.89 Å and 4 Cs (1 at 3.87, 2 at 3.96 and 1 at 4.06 Å)"}, "lowest_mixture_of_other_formulas": [{"formula": "Cs3CeBr6", "space_group": "P2_1/c", "share_of_atoms": 0.714, "formation_energy_eV_per_atom": -2.173, "structure_is_by_analogy": true}, {"formula": "LiBr", "space_group": "P6_3mc", "share_of_atoms": 0.286, "formation_energy_eV_per_atom": -1.743, "structure_is_from": "the Materials Project"}], "energy_above_that_mixture_meV_per_atom": 61}, "notes_on_the_results": {"notes": ["Through its 4 Br, Li shares corners with 3 Ce. Through its 6 Br, Ce shares corners with 6 Li. That count leaves out Cs.", "The LiBr in the mixture lies 7 meV per atom below its usual form, which is in space group Fm-3m (COD 9008664).", "The magnetic order is undecided, since the lowest states are too close to rank with confidence. The spins lie 7.9 Å or more apart and hardly couple, so they would be paramagnetic at all but the lowest temperatures.", "Occupations of the f shells' natural orbitals, out of 1 for each spin, with U = 1 eV on Ce: Ce, majority 1.00, 0.04 × 2, 0.03, 0.01 × 3 and minority 0.02 × 3, 0.01 × 3, 0.00.", "The band gap is direct, at M. Both edges of the gap belong to the majority spin. The valence bands are as high at K, to within 0.01 eV."]}, "run_times": {"relaxation_and_ground_state": ["The learned potential PET-MAD, first guess at the structure, which DFT may not use (14 atoms): 14 s on 4 vCPUs (AMD EPYC).", "r²SCAN+U single point, 8 runs: from 19 s (14 atoms, 18 k-points, light settings) to 89 s (14 atoms, 18 k-points, spin-polarised) on 4 vCPUs (Intel Xeon), summing to 5.8 min.", "r²SCAN+U single point, 2 runs (28 atoms, spin-polarised, light settings): 27 s (18 k-points) and 30 s (16 k-points) on 16 vCPUs (Intel Xeon).", "r²SCAN+U search for the lowest filling of the orbitals, 2 runs (14 atoms, 9 k-points, spin-polarised, light settings): 26 s to 4.0 min each on 4 vCPUs (Intel Xeon).", "r²SCAN+U relaxation, 4 runs (spin-polarised): from 35 s (14 atoms, 100 k-points, 2 steps) to 2.8 min (28 atoms, 72 k-points, 2 steps) on 16 vCPUs (Intel Xeon), summing to 5.9 min.", "r²SCAN+U single point with band energies, 2 runs (14 atoms, 144 k-points, spin-polarised): 43 s (bands at 30 k-points) and 43 s (bands at 27 k-points) on 16 vCPUs (Intel Xeon).", "Together these used 2.9 vCPU-hours."]}}